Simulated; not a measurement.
{"pair": "Cs–Bi", "atomic_numbers": [55, 83], "series": ["Short-range repulsion between Cs and another atom", "Short-range repulsion between Bi and another atom"], "about": "The energy of two neutral atoms as they're pushed together, over that of the separate atoms in the same method. It sets how an ion scatters and slows in plasma etching, sputtering and implantation. Each value is that of the lowest electronic state found with the nuclei at rest. A real collision can be too fast to stay in that state, and can eject electrons, and in a solid the neighbours change the last few eV.", "method": "All-electron calculations in PySCF, spin-unrestricted, with scalar relativity (spin-free X2C), Gaussian nuclei, density fitting and no spin–orbit coupling. The basis is Dyall's uncontracted all-electron triple-zeta one, to which we added even-tempered diffuse functions, and d and f functions in its gaps. It has no counterpoise correction. Of the functionals, r²SCAN is the main one, and only ωB97M-V has a term for dispersion.", "search": "At each distance r²SCAN searched the spins and the numbers of filled σ, π, δ and φ orbitals, in the like double-zeta basis, with real orbitals and the symmetry C2v. It moved one electron at a time, tried the neighbouring distances' configurations and orbitals, and tried opposite spins on the two atoms. The other methods ranked up to twelve of its configurations within 2 eV of its lowest, in that basis. Its own lowest few and each of theirs were then run in the triple-zeta basis, where each method gives its lowest. They all start from r²SCAN's orbitals, so they can miss a state that it puts higher or lacks, as where Hartree–Fock would part the two spins further, or slide into another of the same symmetry. No solution's stability was tested, so one may be a saddle point, and too high. For each free atom, up to eight within 2 eV were run in every method. A d-block atom was also run from every high-spin filling of its s and d orbitals, and of their hybrids. Under about 100 eV, Hartree–Fock then made a like search of its own for the pair, and gives the lower of its two results. MP2 and CCSD(T) weren't run on that search's states.", "correlated_methods": "CCSD(T) is unrestricted MP2 in the triple-zeta basis, plus the difference between CCSD(T) and MP2 in the double-zeta one, without its highest empty orbitals. For the pair it's the lowest over the configurations that are lowest in r²SCAN, ωB97M-V or MP2. A run with an amplitude over 0.6 has broken down, and isn't counted, for the pair or for an atom. CCSD(T) also needs the same Hartree–Fock determinant in both bases. So under 100 eV it isn't given where a jump in the difference between their MP2 correlation energies suggests otherwise, as at about 0.2% of points. MP2 and CCSD(T) correlate the outer 24 of the 138 electrons, and are given only at distances where a gap still lies between those and the rest. In MP2 tests of four heavy pairs that freeze shallow shells, that raised the repulsion by up to 4% at 20 to 110 eV, and by up to 16% at a few eV.", "formulas": "ZBL, Kr–C and Molière aren't calculations of this pair. They're the general screened Coulomb formulas that simulators of sputtering and implantation use, with the last two on Firsov's screening length, as in SDTrimSP's manual (Mutzke et al., report IPP 2019-02).", "numerical_checks": "A sample of 89 pairs was searched again, about twice as widely. Atoms with open d shells are the hardest to search, and there is one such atom in 39 of those pairs, and two in 14. Of the sample's 1845 distances, the second search was over 0.05 eV lower at 5 (at worst by 0.08 eV, for Mg–La at 2.2 Å, or 4% of its energy of 2.11 eV), and the first at 4 (at worst by 0.12 eV, for Br–Zr at 2 Å, or 7.1% of its energy of -1.67 eV). At 24 test geometries of 12 pairs, a much finer grid, exact integrals on the same density, and dropping fewer nearly dependent functions each moved r²SCAN's repulsion by at most 0.004 eV, and at most 0.7%.", "lab_check": "This sort of pair hasn't been checked against measurements, which we have only for pairs of noble gases. Pairs of noble gases missed our check against 26 curves of 14 pairs, which were fitted to the scattering of fast beams between 1954 and 1974, and mostly come from one review (Leonas, Sov. Phys. Usp. 15, 266 (1973)). At the middles of those curves, from 0.4 to 78 eV, r²SCAN's closest approach is off by a mean 5.4% (the mark was 5%, the signed mean is +3.7% and the worst 13%), CCSD(T)'s by 5.4% and the ZBL formula's by 9.7%. In its changes between pairs, of a mean 0.61 Å, r²SCAN is off by 21% (the mark was a third), with the right sign in 219 of the 222 over 0.1 Å.", "doubts": ["All the methods lack spin–orbit coupling, which is strong in Bi. In rough tests of six pairs with W, Pt, Pb or Bi (smeared r²SCAN without spin, in the double-zeta basis), it raised the repulsion by 8 to 48% at 2 to 5 eV, and moved it by up to 5% near 35 eV, and by at most 0.6% over 200 eV. So the last few eV are probably too low, and the free atom's spin needn't be the real one's."], "free_atoms_in_r²SCAN": {"Cs": {"spin": 1, "highest_filled_level_eV": -2.32}, "Bi": {"spin": 3, "highest_filled_level_eV": -5.56}}, "energies_eV": [{"distance_Å": 0.4, "r²SCAN": 9535.6, "LDA": 9510.0, "PBE0": 9530.1, "ωB97M-V": 9535.1, "Hartree–Fock": 9553.9, "ZBL": 10565.8, "Kr–C": 9016.2, "Molière": 11033.4}, {"distance_Å": 0.45, "r²SCAN": 6725.7, "LDA": 6703.9, "PBE0": 6721.9, "ωB97M-V": 6726.4, "Hartree–Fock": 6745.1, "MP2": 6736.0, "CCSD(T)": 6738.2, "ZBL": 7421.2, "Kr–C": 6241.5, "Molière": 7928.5}, {"distance_Å": 0.5, "r²SCAN": 4902.7, "LDA": 4883.3, "PBE0": 4900.3, "ωB97M-V": 4904.6, "Hartree–Fock": 4925.1, "MP2": 4914.2, "CCSD(T)": 4917.3, "ZBL": 5332.8, "Kr–C": 4420.0, "Molière": 5781.8}, {"distance_Å": 0.6, "r²SCAN": 2737.1, "LDA": 2720.4, "PBE0": 2736.1, "ωB97M-V": 2740.0, "Hartree–Fock": 2764.7, "MP2": 2746.6, "CCSD(T)": 2752.6, "ZBL": 2903.1, "Kr–C": 2338.2, "Molière": 3173.2}, {"distance_Å": 0.7, "r²SCAN": 1604.3, "LDA": 1590.8, "PBE0": 1604.2, "ωB97M-V": 1607.4, "Hartree–Fock": 1628.9, "MP2": 1611.6, "CCSD(T)": 1616.2, "ZBL": 1666.4, "Kr–C": 1304.1, "Molière": 1794.1}, {"distance_Å": 0.8, "r²SCAN": 993.7, "LDA": 982.1, "PBE0": 993.0, "ωB97M-V": 995.8, "Hartree–Fock": 1011.7, "MP2": 1000.9, "CCSD(T)": 1002.9, "ZBL": 995.3, "Kr–C": 754.9, "Molière": 1035.9}, {"distance_Å": 0.9, "r²SCAN": 630.5, "LDA": 621.7, "PBE0": 629.6, "ωB97M-V": 631.9, "Hartree–Fock": 644.0, "MP2": 636.1, "CCSD(T)": 637.5, "ZBL": 613.9, "Kr–C": 448.6, "Molière": 607.8}, {"distance_Å": 1.0, "r²SCAN": 405.7, "LDA": 398.7, "PBE0": 404.8, "ωB97M-V": 406.4, "Hartree–Fock": 416.1, "MP2": 409.5, "CCSD(T)": 410.5, "ZBL": 389.0, "Kr–C": 271.8, "Molière": 361.0}, {"distance_Å": 1.1, "r²SCAN": 266.8, "LDA": 261.3, "PBE0": 266.0, "ωB97M-V": 267.1, "Hartree–Fock": 274.5, "MP2": 269.3, "CCSD(T)": 270.1, "ZBL": 252.5, "Kr–C": 167.0, "Molière": 216.6}, {"distance_Å": 1.2, "r²SCAN": 179.9, "LDA": 175.5, "PBE0": 179.3, "ωB97M-V": 180.1, "Hartree–Fock": 185.9, "MP2": 181.5, "CCSD(T)": 182.2, "ZBL": 167.5, "Kr–C": 103.7, "Molière": 131.1}, {"distance_Å": 1.3, "r²SCAN": 124.0, "LDA": 120.3, "PBE0": 123.5, "ωB97M-V": 124.0, "Hartree–Fock": 129.0, "MP2": 125.0, "CCSD(T)": 125.6, "ZBL": 113.3, "Kr–C": 65.0, "Molière": 79.85}, {"distance_Å": 1.4, "r²SCAN": 86.75, "LDA": 83.57, "PBE0": 86.27, "ωB97M-V": 86.69, "Hartree–Fock": 91.07, "MP2": 87.38, "CCSD(T)": 87.97, "ZBL": 77.98, "Kr–C": 41.01, "Molière": 48.94}, {"distance_Å": 1.5, "r²SCAN": 61.18, "LDA": 58.4, "PBE0": 60.77, "ωB97M-V": 61.08, "Hartree–Fock": 65.09, "MP2": 61.61, "CCSD(T)": 62.17, "ZBL": 54.54, "Kr–C": 26.02, "Molière": 30.15}, {"distance_Å": 1.6, "r²SCAN": 43.26, "LDA": 40.81, "PBE0": 42.91, "ωB97M-V": 43.14, "Hartree–Fock": 46.86, "MP2": 43.58, "CCSD(T)": 44.1, "ZBL": 38.68, "Kr–C": 16.59, "Molière": 18.66}, {"distance_Å": 1.8, "r²SCAN": 21.5, "LDA": 19.56, "PBE0": 21.25, "ωB97M-V": 21.37, "Hartree–Fock": 24.63, "MP2": 21.72, "CCSD(T)": 22.14, "ZBL": 20.17, "Kr–C": 6.824, "Molière": 7.224}, {"distance_Å": 2.0, "r²SCAN": 10.46, "LDA": 8.885, "PBE0": 10.28, "ωB97M-V": 10.31, "Hartree–Fock": 13.22, "MP2": 10.65, "CCSD(T)": 10.96, "ZBL": 10.92, "Kr–C": 2.843, "Molière": 2.832}, {"distance_Å": 2.2, "r²SCAN": 4.92, "LDA": 3.6, "PBE0": 4.777, "ωB97M-V": 4.737, "Hartree–Fock": 7.354, "MP2": 5.093, "CCSD(T)": 5.311, "ZBL": 6.082, "Kr–C": 1.197, "Molière": 1.122}, {"distance_Å": 2.4, "r²SCAN": 2.211, "LDA": 1.081, "PBE0": 2.093, "ωB97M-V": 1.975, "Hartree–Fock": 4.35, "MP2": 2.38, "CCSD(T)": 2.501, "ZBL": 3.458, "Kr–C": 0.508, "Molière": 0.448}, {"distance_Å": 2.6, "r²SCAN": 0.955, "LDA": -0.03, "PBE0": 0.848, "ωB97M-V": 0.658, "Hartree–Fock": 2.689, "MP2": 1.116, "CCSD(T)": 1.148, "ZBL": 1.997, "Kr–C": 0.217, "Molière": 0.18}, {"distance_Å": 2.8, "r²SCAN": -0.091, "LDA": -0.671, "PBE0": -0.071, "ωB97M-V": -0.156, "Hartree–Fock": 1.366, "MP2": 0.252, "CCSD(T)": 0.291, "ZBL": 1.166, "Kr–C": 0.093, "Molière": 0.073}, {"distance_Å": 3.0, "r²SCAN": -0.645, "LDA": -1.112, "PBE0": -0.609, "ωB97M-V": -0.734, "Hartree–Fock": 0.626, "MP2": -0.313, "CCSD(T)": -0.304, "ZBL": 0.687, "Kr–C": 0.04, "Molière": 0.03}], "closest_approach": {"about": "The turning point of a head-on collision with that energy in the centre-of-mass frame, by interpolating each method's energies.", "values": [{"energy_eV": 1, "distance_Å": {"r²SCAN": 2.592, "LDA": 2.41, "PBE0": 2.572, "ωB97M-V": 2.537, "Hartree–Fock": 2.883, "MP2": 2.623, "CCSD(T)": 2.629, "ZBL": 2.858, "Kr–C": 2.242, "Molière": 2.225}, "formulas'_errors_in_%_of_r²SCAN's_distance": {"ZBL": 10.2, "Kr–C": -13.5, "Molière": -14.2}, "of_the_methods_but_Hartree–Fock": {"spread_in_%_of_r²SCAN's_distance": 8.4, "against_ZBL": "all stop the atoms closer together"}}, {"energy_eV": 3, "distance_Å": {"r²SCAN": 2.324, "LDA": 2.236, "PBE0": 2.314, "ωB97M-V": 2.308, "Hartree–Fock": 2.559, "MP2": 2.339, "CCSD(T)": 2.352, "ZBL": 2.451, "Kr–C": 1.988, "Molière": 1.988}, "formulas'_errors_in_%_of_r²SCAN's_distance": {"ZBL": 5.5, "Kr–C": -14.5, "Molière": -14.5}, "of_the_methods_but_Hartree–Fock": {"spread_in_%_of_r²SCAN's_distance": 5.0, "against_ZBL": "all stop the atoms closer together"}}, {"energy_eV": 10, "distance_Å": {"r²SCAN": 2.012, "LDA": 1.971, "PBE0": 2.007, "ωB97M-V": 2.008, "Hartree–Fock": 2.093, "MP2": 2.017, "CCSD(T)": 2.026, "ZBL": 2.03, "Kr–C": 1.714, "Molière": 1.731}, "formulas'_errors_in_%_of_r²SCAN's_distance": {"ZBL": 0.9, "Kr–C": -14.8, "Molière": -14.0}, "of_the_methods_but_Hartree–Fock": {"spread_in_%_of_r²SCAN's_distance": 2.7, "against_ZBL": "all stop the atoms closer together"}}, {"energy_eV": 30, "distance_Å": {"r²SCAN": 1.705, "LDA": 1.684, "PBE0": 1.702, "ωB97M-V": 1.704, "Hartree–Fock": 1.738, "MP2": 1.707, "CCSD(T)": 1.712, "ZBL": 1.676, "Kr–C": 1.469, "Molière": 1.501}, "formulas'_errors_in_%_of_r²SCAN's_distance": {"ZBL": -1.7, "Kr–C": -13.9, "Molière": -12.0}, "of_the_methods_but_Hartree–Fock": {"spread_in_%_of_r²SCAN's_distance": 1.6, "against_ZBL": "all stop the atoms farther apart"}}, {"energy_eV": 100, "distance_Å": {"r²SCAN": 1.36, "LDA": 1.35, "PBE0": 1.358, "ωB97M-V": 1.36, "Hartree–Fock": 1.373, "MP2": 1.362, "CCSD(T)": 1.364, "ZBL": 1.333, "Kr–C": 1.208, "Molière": 1.254}, "formulas'_errors_in_%_of_r²SCAN's_distance": {"ZBL": -2.0, "Kr–C": -11.2, "Molière": -7.8}, "of_the_methods_but_Hartree–Fock": {"spread_in_%_of_r²SCAN's_distance": 1.0, "against_ZBL": "all stop the atoms farther apart"}}, {"energy_eV": 300, "distance_Å": {"r²SCAN": 1.071, "LDA": 1.067, "PBE0": 1.071, "ωB97M-V": 1.072, "Hartree–Fock": 1.078, "MP2": 1.074, "CCSD(T)": 1.074, "ZBL": 1.06, "Kr–C": 0.98, "Molière": 1.036}, "formulas'_errors_in_%_of_r²SCAN's_distance": {"ZBL": -1.1, "Kr–C": -8.5, "Molière": -3.3}, "of_the_methods_but_Hartree–Fock": {"spread_in_%_of_r²SCAN's_distance": 0.7, "against_ZBL": "all stop the atoms farther apart"}}, {"energy_eV": 1000, "distance_Å": {"r²SCAN": 0.799, "LDA": 0.796, "PBE0": 0.798, "ωB97M-V": 0.799, "Hartree–Fock": 0.803, "MP2": 0.8, "CCSD(T)": 0.801, "ZBL": 0.799, "Kr–C": 0.748, "Molière": 0.807}, "formulas'_errors_in_%_of_r²SCAN's_distance": {"ZBL": 0.1, "Kr–C": -6.4, "Molière": 1.0}, "of_the_methods_but_Hartree–Fock": {"spread_in_%_of_r²SCAN's_distance": 0.6, "against_ZBL": "they disagree on the sign"}}, {"energy_eV": 3000, "distance_Å": {"r²SCAN": 0.584, "LDA": 0.583, "PBE0": 0.584, "ωB97M-V": 0.584, "Hartree–Fock": 0.585, "MP2": 0.584, "CCSD(T)": 0.585, "ZBL": 0.594, "Kr–C": 0.56, "Molière": 0.61}, "formulas'_errors_in_%_of_r²SCAN's_distance": {"ZBL": 1.8, "Kr–C": -4.1, "Molière": 4.5}, "of_the_methods_but_Hartree–Fock": {"spread_in_%_of_r²SCAN's_distance": 0.3, "against_ZBL": "all stop the atoms closer together"}}]}, "momentum_transfer_cross_section": {"about": "The classical scattering integral of 1 − cos θ over the impact area, at that energy in the centre-of-mass frame, by our own quadrature. A calculated curve counts only where it's positive, so the pair's attraction is left out. The nuclear stopping is the energy that the moving atom loses to one at rest, integrated over the impact area, and so is that area times half its loss in a head-on collision. It's for the elements' mean masses, and leaves out electronic stopping.", "values": [{"energy_eV": 100, "area_Å²": {"r²SCAN": 6.71, "LDA": 6.61, "PBE0": 6.69, "ωB97M-V": 6.71, "MP2": 6.72, "CCSD(T)": 6.75, "ZBL": 6.38, "Kr–C": 5.14, "Molière": 5.48}, "formulas'_errors_in_%_of_r²SCAN's_area": {"ZBL": -4.9, "Kr–C": -23.3, "Molière": -18.3}, "nuclear_stopping": {"Cs on Bi": {"energy_in_the_laboratory_eV": 164, "eV_Å²": {"r²SCAN": 522.0, "ZBL": 496.0}}, "Bi on Cs": {"energy_in_the_laboratory_eV": 257, "eV_Å²": {"r²SCAN": 820.0, "ZBL": 780.0}}}}, {"energy_eV": 300, "area_Å²": {"r²SCAN": 4.24, "LDA": 4.2, "PBE0": 4.23, "ωB97M-V": 4.24, "MP2": 4.25, "CCSD(T)": 4.26, "ZBL": 4.1, "Kr–C": 3.47, "Molière": 3.82}, "formulas'_errors_in_%_of_r²SCAN's_area": {"ZBL": -3.3, "Kr–C": -18.2, "Molière": -9.8}, "nuclear_stopping": {"Cs on Bi": {"energy_in_the_laboratory_eV": 491, "eV_Å²": {"r²SCAN": 988.0, "ZBL": 955.0}}, "Bi on Cs": {"energy_in_the_laboratory_eV": 772, "eV_Å²": {"r²SCAN": 1550.0, "ZBL": 1500.0}}}}, {"energy_eV": 1000, "area_Å²": {"r²SCAN": 2.42, "LDA": 2.4, "PBE0": 2.42, "ωB97M-V": 2.42, "MP2": 2.43, "CCSD(T)": 2.43, "ZBL": 2.39, "Kr–C": 2.09, "Molière": 2.39}, "formulas'_errors_in_%_of_r²SCAN's_area": {"ZBL": -1.2, "Kr–C": -13.8, "Molière": -1.1}, "nuclear_stopping": {"Cs on Bi": {"energy_in_the_laboratory_eV": 1636, "eV_Å²": {"r²SCAN": 1880.0, "ZBL": 1860.0}}, "Bi on Cs": {"energy_in_the_laboratory_eV": 2572, "eV_Å²": {"r²SCAN": 2960.0, "ZBL": 2920.0}}}}, {"energy_eV": 3000, "area_Å²": {"r²SCAN": 1.34, "LDA": 1.33, "PBE0": 1.34, "ωB97M-V": 1.34, "MP2": 1.34, "CCSD(T)": 1.34, "ZBL": 1.37, "Kr–C": 1.21, "Molière": 1.43}, "formulas'_errors_in_%_of_r²SCAN's_area": {"ZBL": 2.2, "Kr–C": -9.6, "Molière": 6.8}, "nuclear_stopping": {"Cs on Bi": {"energy_in_the_laboratory_eV": 4908, "eV_Å²": {"r²SCAN": 3120.0, "ZBL": 3190.0}}, "Bi on Cs": {"energy_in_the_laboratory_eV": 7717, "eV_Å²": {"r²SCAN": 4900.0, "ZBL": 5010.0}}}}]}, "electronic_states": {"about": "In r²SCAN. The screening is the energy as a share of the bare nuclei's repulsion. The spin is the excess of electrons with one spin over those with the other, or 2S. Where S² is well over S(S + 1), the determinant mixes several spin states, and its spin needn't be the true ground state's. Other methods' spins are given where their lowest configuration's differs. A dipole is positive if the second atom's end is. The next configuration's energy is over the lowest's, and is given only where one that was run lies within 1 eV. It has to differ in its numbers of σ, π, δ or φ electrons, or of doubly filled orbitals.", "values": [{"distance_Å": 0.4, "screening": 0.058, "electrons": "46 σ, 56 π, 28 δ, 8 φ", "spin": 0, "S²": 0.0, "highest_filled_level_eV": -5.27, "dipole_D": -4.65, "starts_tried": 4}, {"distance_Å": 0.45, "screening": 0.046, "electrons": "46 σ, 56 π, 28 δ, 8 φ", "spin": 0, "S²": 0.0, "highest_filled_level_eV": -4.46, "dipole_D": -4.77, "starts_tried": 5}, {"distance_Å": 0.5, "screening": 0.0373, "electrons": "46 σ, 56 π, 28 δ, 8 φ", "spin": 0, "S²": 0.0, "highest_filled_level_eV": -4.61, "dipole_D": -3.34, "starts_tried": 7}, {"distance_Å": 0.6, "screening": 0.025, "electrons": "46 σ, 56 π, 28 δ, 8 φ", "spin": 0, "S²": 0.0, "highest_filled_level_eV": -4.76, "dipole_D": -1.03, "starts_tried": 19}, {"distance_Å": 0.7, "screening": 0.0171, "electrons": "48 σ, 56 π, 28 δ, 6 φ", "spin": 0, "S²": 1.0, "highest_filled_level_eV": -2.81, "dipole_D": 0.14, "spin_in_other_methods": {"LDA": 2, "PBE0": 4, "ωB97M-V": 4, "Hartree–Fock": 4, "CCSD(T)": 4}, "next_configuration_eV": 0.25, "starts_tried": 27}, {"distance_Å": 0.8, "screening": 0.0121, "electrons": "50 σ, 57 π, 27 δ, 4 φ", "spin": 2, "S²": 2.01, "highest_filled_level_eV": -3.44, "dipole_D": 0.63, "spin_in_other_methods": {"Hartree–Fock": 6, "MP2": 4, "CCSD(T)": 4}, "next_configuration_eV": 0.33, "starts_tried": 28}, {"distance_Å": 0.9, "screening": 0.00863, "electrons": "51 σ, 58 π, 25 δ, 4 φ", "spin": 4, "S²": 6.01, "highest_filled_level_eV": -3.16, "dipole_D": 0.22, "next_configuration_eV": 0.31, "starts_tried": 22}, {"distance_Å": 1.0, "screening": 0.00617, "electrons": "50 σ, 60 π, 24 δ, 4 φ", "spin": 0, "S²": 0.0, "highest_filled_level_eV": -3.26, "dipole_D": -1.18, "next_configuration_eV": 0.63, "starts_tried": 18}, {"distance_Å": 1.1, "screening": 0.00446, "electrons": "50 σ, 60 π, 24 δ, 4 φ", "spin": 0, "S²": 0.0, "highest_filled_level_eV": -3.61, "dipole_D": -2.32, "starts_tried": 15}, {"distance_Å": 1.2, "screening": 0.00328, "electrons": "50 σ, 60 π, 24 δ, 4 φ", "spin": 0, "S²": 0.0, "highest_filled_level_eV": -3.84, "dipole_D": -3.3, "starts_tried": 14}, {"distance_Å": 1.3, "screening": 0.00245, "electrons": "50 σ, 60 π, 24 δ, 4 φ", "spin": 0, "S²": 0.0, "highest_filled_level_eV": -3.95, "dipole_D": -4.07, "starts_tried": 11}, {"distance_Å": 1.4, "screening": 0.00185, "electrons": "50 σ, 60 π, 24 δ, 4 φ", "spin": 0, "S²": 0.0, "highest_filled_level_eV": -4.0, "dipole_D": -4.61, "starts_tried": 11}, {"distance_Å": 1.5, "screening": 0.0014, "electrons": "50 σ, 60 π, 24 δ, 4 φ", "spin": 0, "S²": 0.0, "highest_filled_level_eV": -4.0, "dipole_D": -4.97, "starts_tried": 11}, {"distance_Å": 1.6, "screening": 0.00105, "electrons": "50 σ, 60 π, 24 δ, 4 φ", "spin": 0, "S²": 0.0, "highest_filled_level_eV": -3.97, "dipole_D": -5.19, "starts_tried": 7}, {"distance_Å": 1.8, "screening": 0.000589, "electrons": "50 σ, 60 π, 24 δ, 4 φ", "spin": 0, "S²": 0.0, "highest_filled_level_eV": -3.89, "dipole_D": -5.51, "starts_tried": 10}, {"distance_Å": 2.0, "screening": 0.000318, "electrons": "50 σ, 60 π, 24 δ, 4 φ", "spin": 0, "S²": 0.0, "highest_filled_level_eV": -3.79, "dipole_D": -5.81, "starts_tried": 10}, {"distance_Å": 2.2, "screening": 0.000165, "electrons": "50 σ, 60 π, 24 δ, 4 φ", "spin": 0, "S²": 0.0, "highest_filled_level_eV": -3.68, "dipole_D": -6.21, "starts_tried": 10}, {"distance_Å": 2.4, "screening": 8.07e-05, "electrons": "50 σ, 60 π, 24 δ, 4 φ", "spin": 0, "S²": 0.0, "highest_filled_level_eV": -3.56, "dipole_D": -6.74, "next_configuration_eV": 0.73, "starts_tried": 11}, {"distance_Å": 2.6, "screening": 3.78e-05, "electrons": "50 σ, 60 π, 24 δ, 4 φ", "spin": 0, "S²": 0.0, "highest_filled_level_eV": -3.45, "dipole_D": -7.38, "spin_in_other_methods": {"Hartree–Fock": 2}, "next_configuration_eV": 0.02, "starts_tried": 17}, {"distance_Å": 2.8, "screening": -3.89e-06, "electrons": "51 σ, 59 π, 24 δ, 4 φ", "spin": 2, "S²": 2.01, "highest_filled_level_eV": -3.06, "dipole_D": -7.95, "next_configuration_eV": 0.52, "starts_tried": 17}, {"distance_Å": 3.0, "screening": -2.94e-05, "electrons": "51 σ, 59 π, 24 δ, 4 φ", "spin": 2, "S²": 2.01, "highest_filled_level_eV": -2.87, "dipole_D": -8.89, "next_configuration_eV": 0.28, "starts_tried": 19}]}, "convergence_with_the_basis": [{"distance_Å": 0.6, "r²SCAN_eV": {"double_zeta": 2802.6, "triple_zeta": 2737.1, "quadruple_zeta": 2720.3}, "triple_over_quadruple_in_%": 0.6}, {"distance_Å": 1.1, "r²SCAN_eV": {"double_zeta": 273.4, "triple_zeta": 266.8, "quadruple_zeta": 265.6}, "triple_over_quadruple_in_%": 0.4}, {"distance_Å": 1.8, "r²SCAN_eV": {"double_zeta": 21.75, "triple_zeta": 21.5, "quadruple_zeta": 21.31}, "triple_over_quadruple_in_%": 0.9}, {"distance_Å": 2.4, "r²SCAN_eV": {"double_zeta": 2.347, "triple_zeta": 2.211, "quadruple_zeta": 2.162}, "triple_over_quadruple_in_%": 2.3}], "against_VASP": {"about": "How close VASP's PAW files can come. These are other runs than those above: r²SCAN without spin and with Fermi smearing of 0.3 eV, for the pair and its atoms, so that both codes treat spin and occupations alike. The values are free energies. VASP had its PBE-made files, a cubic box of 11 Å and the stated cutoff. Its error is against PySCF with all electrons, and includes those of its frozen cores, its overlapping spheres, its cutoff and its box, and that of PySCF's basis. The box's reached 3.5% in tests with Cs, at 3 eV. VASP's error is given as a percentage only where the all-electron repulsion is over 3 eV. A null is a run that didn't converge or finish, as VASP's may not where its spheres overlap far.", "values": [{"distance_Å": 1.1, "all_electrons_eV": 266.2, "VASP_eV": {"Cs_sv and Bi at 400 eV": 204.5, "Cs_sv and Bi_d at 400 eV": 287.5, "Cs_sv_GW and Bi_sv_GW at 900 eV": 295.8}, "error_in_%": {"Cs_sv and Bi at 400 eV": -23.2, "Cs_sv and Bi_d at 400 eV": 8.0, "Cs_sv_GW and Bi_sv_GW at 900 eV": 11.1}}, {"distance_Å": 1.2, "all_electrons_eV": 179.3, "VASP_eV": {"Cs_sv and Bi at 400 eV": 159.6, "Cs_sv and Bi_d at 400 eV": 205.3, "Cs_sv_GW and Bi_sv_GW at 900 eV": 213.3}, "error_in_%": {"Cs_sv and Bi at 400 eV": -11.0, "Cs_sv and Bi_d at 400 eV": 14.5, "Cs_sv_GW and Bi_sv_GW at 900 eV": 18.9}}, {"distance_Å": 1.3, "all_electrons_eV": 123.4, "VASP_eV": {"Cs_sv and Bi at 400 eV": 122.5, "Cs_sv and Bi_d at 400 eV": 144.6, "Cs_sv_GW and Bi_sv_GW at 900 eV": 151.4}, "error_in_%": {"Cs_sv and Bi at 400 eV": -0.7, "Cs_sv and Bi_d at 400 eV": 17.2, "Cs_sv_GW and Bi_sv_GW at 900 eV": 22.7}}, {"distance_Å": 1.4, "all_electrons_eV": 86.17, "VASP_eV": {"Cs_sv and Bi at 400 eV": 92.0, "Cs_sv and Bi_d at 400 eV": 100.3, "Cs_sv_GW and Bi_sv_GW at 900 eV": 105.3}, "error_in_%": {"Cs_sv and Bi at 400 eV": 6.8, "Cs_sv and Bi_d at 400 eV": 16.4, "Cs_sv_GW and Bi_sv_GW at 900 eV": 22.2}}, {"distance_Å": 1.5, "all_electrons_eV": 60.6, "VASP_eV": {"Cs_sv and Bi at 400 eV": 67.47, "Cs_sv and Bi_d at 400 eV": 68.86, "Cs_sv_GW and Bi_sv_GW at 900 eV": 72.13}, "error_in_%": {"Cs_sv and Bi at 400 eV": 11.3, "Cs_sv and Bi_d at 400 eV": 13.6, "Cs_sv_GW and Bi_sv_GW at 900 eV": 19.0}}, {"distance_Å": 1.6, "all_electrons_eV": 42.68, "VASP_eV": {"Cs_sv and Bi at 400 eV": 48.41, "Cs_sv and Bi_d at 400 eV": 47.06, "Cs_sv_GW and Bi_sv_GW at 900 eV": 49.04}, "error_in_%": {"Cs_sv and Bi at 400 eV": 13.4, "Cs_sv and Bi_d at 400 eV": 10.3, "Cs_sv_GW and Bi_sv_GW at 900 eV": 14.9}}, {"distance_Å": 1.8, "all_electrons_eV": 20.92, "VASP_eV": {"Cs_sv and Bi at 400 eV": 23.72, "Cs_sv and Bi_d at 400 eV": 22.08, "Cs_sv_GW and Bi_sv_GW at 900 eV": 22.55}, "error_in_%": {"Cs_sv and Bi at 400 eV": 13.4, "Cs_sv and Bi_d at 400 eV": 5.5, "Cs_sv_GW and Bi_sv_GW at 900 eV": 7.8}}, {"distance_Å": 2.0, "all_electrons_eV": 9.873, "VASP_eV": {"Cs_sv and Bi at 400 eV": 11.11, "Cs_sv and Bi_d at 400 eV": 10.34, "Cs_sv_GW and Bi_sv_GW at 900 eV": 10.32}, "error_in_%": {"Cs_sv and Bi at 400 eV": 12.5, "Cs_sv and Bi_d at 400 eV": 4.7, "Cs_sv_GW and Bi_sv_GW at 900 eV": 4.5}}, {"distance_Å": 2.2, "all_electrons_eV": 4.308, "VASP_eV": {"Cs_sv and Bi at 400 eV": 4.911, "Cs_sv and Bi_d at 400 eV": 4.607, "Cs_sv_GW and Bi_sv_GW at 900 eV": 4.515}, "error_in_%": {"Cs_sv and Bi at 400 eV": 14.0, "Cs_sv and Bi_d at 400 eV": 7.0, "Cs_sv_GW and Bi_sv_GW at 900 eV": 4.8}}, {"distance_Å": 2.4, "all_electrons_eV": 1.508, "VASP_eV": {"Cs_sv and Bi at 400 eV": 1.851, "Cs_sv and Bi_d at 400 eV": 1.742, "Cs_sv_GW and Bi_sv_GW at 900 eV": 1.656}}]}, "run_times": ["a free atom's levels in PySCF, in r²SCAN and then Hartree–Fock, to choose its frozen core, 2 runs (1 atoms): 6 to 11 s each on 16 vCPUs (AMD EPYC, Intel Xeon).", "all-electron runs of a free atom in PySCF: a search of its configurations in r²SCAN, and then LDA, PBE0, ωB97M-V, Hartree–Fock, MP2 and CCSD(T), 2 runs (1 atoms): 43 to 89 s each on 16 vCPUs (AMD EPYC).", "all-electron runs of the pair at each distance in PySCF: a search of its configurations in r²SCAN, and then LDA, PBE0, ωB97M-V, Hartree–Fock, MP2 and CCSD(T) (2 atoms): 13,348 s on 32 vCPUs (Intel Xeon).", "a search of the pair's configurations, in all-electron Hartree–Fock in PySCF (2 atoms): 4,644 s on 32 vCPUs (Intel Xeon).", "all-electron r²SCAN single points without spin in PySCF, of the pair and its atoms (2 atoms): 366 s on 16 vCPUs (AMD EPYC)."]}